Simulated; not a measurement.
{"property": "binding of a point defect to a dislocation", "host": "AlSb", "host_structure": "zinc-blende", "dislocation": "30° Shockley partial", "burgers_vector": "1/6⟨112⟩, 2.52 Å long", "line": "⟨110⟩", "glide_plane": "{111}", "core": "Sb core", "form": "glide set, with its core atoms paired along the line", "defect": "S in place of Sb", "series": ["Substitutes for Sb, and its vacancy, at the 30° Shockley partial (Sb core) in AlSb, by defect", "S in place of Sb at the dislocations of AlSb, by dislocation"], "definition": "The defect's energy in the perfect crystal less that at its best place found at the core, each over the same cell without it, so that a positive value means attraction. The defect is defined by the atoms added and removed, and may take any shape. The main value has the Fermi level at the middle of each method's own gap, and on each side the charge that HSE06 makes stable there, among those found. The cores' own bands keep their filling.", "cell": "A periodic cell of 576 atoms, 17.5 Å long along the line, has two straight dislocations of opposite sign, joined by a ribbon of intrinsic stacking fault. Each lies 21 Å from the nearest other, and the cell was strained to cancel its mean stress, except along the line. The two cores are chemically unlike, and can carry opposite charges, which shifts each one's electrostatic potential. One dislocation takes the defect.", "method": "Plane-wave PAW DFT in our DFT code, at 0 K, with no vibrations or spin–orbit coupling. Every run has a cutoff of 330 eV (the middle of its fade, and below the program's default for many elements), with our DFT code's larger frozen core for Sb, and Gaussian smearing of 0.01 eV. r²SCAN relaxed the structures, at its own lattice. The values in HSE06 and a dielectric-dependent r²SCAN hybrid (9.7% exact exchange, which is 1/ε∞ in r²SCAN) are single points on those. Each supercell's energy follows our DFT code's search for lower electronic states, magnetic ones included. The reference is a perfect supercell of 576 atoms with the same length along the line. Forces are under 0.02 eV/Å, at the k-point (¼, ¼, ¼). Charged cells have Kumagai and Oba's correction, with r²SCAN's static permittivity (a mean of 11.6), and the two cells are aligned by the potential at the atoms farthest from the cores. A charge counts only where our own test finds its carriers bound to the defect, and not spread through the cell or along a core. A carrier that only a hybrid's own relaxation would trap is missed.", "search": "At the core the learned potential PET-MAD made 62 relaxations, from unlike sites and from random leaps. At each charge of the main search another learned potential relaxed 42 starts. DFT relaxed 21 structures: the lowest of those and some sites picked for their strain or bonding, and at other charges its own lowest and some with a bond opened. The perfect crystal was searched likewise, with 9 in DFT.", "known_errors": "This kind of calculation missed its small check against measurements. In Si, r²SCAN binds neutral O 44% and neutral B 90% more strongly than measured, and neutral Au 53% more weakly, though measurements average over sites. A weaker check of sites, mostly against images of nitride alloys, passed with 9 of 10: in eight cases in GaN, AlN and diamond (four from one experiment) r²SCAN puts the solute on the observed side of the core, as its size alone would, and in GaN it picks the dislocation that gathers more Al, but not the one that gathers more Mg. Binding energies in other hosts, and the charge levels, are unchecked. In 15 repeats, a cell with 1.8 times the atoms changed r²SCAN's binding by 0.025 eV (3%) on average, and by up to 0.08 eV (20%) for a charged dopant in GaAs. In 5, a longer line changed it by 0.016 eV (1%) on average. In 29 random cases, two searches from different seeds, one twice as wide and neither with exchanges of atoms, gave main values within 0.05 eV in 25. For a vacancy and an interstitial in SiC they differed by 0.6 and 0.7 eV (19 and 66%). In 6 cases the energy at some charge differed by over 0.1 eV, so the other charges and the levels are less sure. On 67 bindings in 14 semiconductors, r²SCAN in VASP differed by 0.024 eV (2%) on average, and at most by 0.18 eV (43%), for Cu in InP. That leaves out five in which VASP ended in another spin state, and those in which it gave no value. In 58 tests of r²SCAN, PBEsol and RPBE on small cells, these settings gave forces within 0.5% of those at 600 eV with the default cores.", "doubts": ["A charged defect's binding here includes the electrostatic potential of a charged line, which depends on the distance to the other core, and in a real crystal on its screening."], "charge": {"at_the_core": -1, "in_the_perfect_crystal": 1}, "binding_energy_eV": {"r²SCAN": 1.66, "HSE06": 1.51, "dielectric-dependent r²SCAN hybrid": 1.66}, "agreement": "All find attraction. They span 0.15 eV, or 9% of their mean size.", "by_charge": {"+1": {"r²SCAN at the core": "4 Al at 2.44–2.54 Å, 0.0 μB", "r²SCAN in the perfect crystal": "4 Al at 2.53–2.54 Å, 0.0 μB", "binding_eV": {"r²SCAN": 0.27, "HSE06": 0.27}}, "0": {"r²SCAN at the core": "4 Al at 2.45–2.60 Å, 1.0 μB, and metastable, as freeing carriers to a band gains 0.61 eV", "r²SCAN in the perfect crystal": "4 Al at 2.52–2.54 Å, 1.0 μB"}, "−1": {"r²SCAN at the core": "3 Al at 2.34–2.36 Å, 0.0 μB", "r²SCAN in the perfect crystal": "3 Al at 2.32–2.36 Å, 0.0 μB", "binding_eV": {"r²SCAN": 2.6, "HSE06": 2.56}}, "−2": {"r²SCAN at the core": "3 Al at 2.34–2.36 Å, 1.0 μB, but not stable while the clean core is neutral, so the core itself may hold these carriers", "r²SCAN in the perfect crystal": "not calculated"}, "−3": {"r²SCAN at the core": "3 Al at 2.33–2.41 Å, 0.0 μB, but not stable while the clean core is neutral, so the core itself may hold these carriers", "r²SCAN in the perfect crystal": "leaves electrons in a band"}}, "charge_levels": {"about": "Transitions between the charges that count, in eV above the perfect crystal's valence edge, so with no shallow, hydrogen-like ones. HSE06 has only the charges that r²SCAN makes stable in or near its gap, at the core or in the crystal. The core's are given only within the window in which the clean core stays neutral, as judged by the clean array's bands and by opening a bond to trap two carriers.", "r²SCAN": {"crystal's_gap": 1.52, "in_the_perfect_crystal": {"+1/−1": 1.23}, "window": [0.14, 0.78], "at_the_core": "none found", "binding_eV_with_the_Fermi_level_at_the_window's_ends": [0.42, 1.7]}, "HSE06": {"crystal's_gap": 1.79, "in_the_perfect_crystal": {"+1/−1": 1.42}, "window": [0.14, 1.01], "at_the_core": {"+1/−1": 0.28}, "binding_eV_with_the_Fermi_level_at_the_window's_ends": [0.27, 1.73]}}, "by_place": {"about": "r²SCAN's binding at each unlike place that it relaxed, with the charge +1 there and in the perfect crystal. It leaves out 4 where the defect didn't hold that charge or the other dislocation changed, which may be lower.", "columns": ["x from the core's middle (Å)", "y", "the clean site's volume (% over the crystal's)", "nearest atoms", "binding (eV)"], "rows": [[1.2, -4.6, -4.5, "4 Al at 2.44–2.54 Å", 0.27], [10.7, 9.8, 0.0, "4 Al at 2.53–2.56 Å", -0.01, "between the dislocations"]]}, "structures_in_r²SCAN": {"about": "Of the main states. Atoms are given in Å from the guest, with z along the line, and at the core y normal to {111}. The crystal's nearest neighbours are 2.68 Å apart. A Löwdin charge depends on its basis, and suits only a comparison of the two places.", "clean_core": {"period_ang": 8.74, "in_8.74_ang_of_line": {"rings_of_3_4_5_or_7_atoms": {"5": 3}, "atoms_without_their_four_usual_neighbours": {"Sb bonded to 3 Al and 1 Sb": 2}}, "shortest_and_longest_bonds_ang": {"Al–Sb": [2.63, 2.77], "Sb–Sb": [2.93, 2.93]}, "least_and_greatest_bond_angle_deg": [92, 124]}, "at_the_core": {"ang_from_the_core's_middle": 1.1, "side": "the extra half-plane's (compressed)", "clean_site's_Voronoi_volume_percent_over_the_crystal's": 8.3, "clean_site's_neighbours": {"Al": 3, "Sb": 1}, "electron's_potential_energy_at_the_clean_site_over_the_far_atoms'_eV": -0.57, "nearest_atoms": "3 Al at 2.34–2.36 Å", "ang_off_its_site": 0.73, "host_atoms_that_moved_over_0.3_bonds": 1, "Lowdin_charge_e": -0.34, "moment_added_to_the_cell_muB": 0.0, "charge_correction_eV": 0.05, "atoms": ["S 0.00 0.00 0.00", "Al -0.01 -2.34 0.00", "Al -2.08 1.02 0.39", "Al 2.10 1.00 -0.40", "Sb -3.44 0.21 -1.80", "Sb 3.44 0.20 1.82", "Sb 1.18 -3.30 2.18", "Sb 1.17 -3.27 -2.24", "Sb -2.48 -3.33 0.21", "Sb -1.87 3.70 0.86", "Sb 1.95 3.66 -0.88", "Sb -3.43 0.21 2.58", "Sb 3.47 0.22 -2.58", "Al -2.17 1.09 -4.00", "Al 2.24 1.08 4.08", "Al 0.67 4.60 1.25"]}, "in_the_perfect_crystal": {"nearest_atoms": "4 Al at 2.53–2.54 Å", "ang_off_its_site": 0.0, "host_atoms_that_moved_over_0.3_bonds": 0, "Lowdin_charge_e": -0.25, "moment_added_to_the_cell_muB": 0.0, "charge_correction_eV": 0.07, "atoms": ["S 0.00 0.00 0.00", "Al 0.00 -2.53 0.00", "Al 2.39 0.84 0.00", "Al -1.20 0.84 2.08", "Al -1.20 0.84 -2.08", "Sb 1.25 -3.50 2.16", "Sb -1.23 3.52 2.14", "Sb 3.72 -0.01 2.16", "Sb -3.73 -0.01 2.14", "Sb 1.25 -3.50 -2.16", "Sb 3.72 -0.01 -2.16", "Sb -1.23 3.52 -2.14", "Sb 2.47 3.52 0.00", "Sb -3.73 -0.01 -2.14", "Sb -2.50 -3.51 0.00", "Sb 0.01 -0.01 4.32", "Sb 0.01 -0.01 -4.32"]}}, "run_times": ["r²SCAN relaxation of the host alone in the dipole's cell, with a search for lower electronic states, in our DFT code (576 atoms): 37 s on one H100.", "a search of a defect's sites and shapes, with the learned potential PET-MAD, 2 runs (576 atoms): 149 to 206 s each on 16 vCPUs (AMD EPYC).", "r²SCAN relaxation of the defect in the dipole's cell, with a search for lower electronic states, in our DFT code, 21 runs (576 atoms): 34 to 72 s each on one H100.", "relaxations with a learned potential, and not DFT, 9 runs (576 atoms): 3 to 14 s each on one shared H100.", "r²SCAN relaxation of the host after the guest has left, in the dipole's cell, with a search for lower electronic states, in our DFT code, 6 runs (576 atoms): 43 to 51 s each on one H100.", "HSE06 single point of the defect in the dipole's cell, with a search for lower electronic states, in our DFT code, 3 runs (576 atoms): 62 to 73 s each on one H100.", "HSE06 single point of the host alone in the dipole's cell, with a search for lower electronic states, in our DFT code (576 atoms): 66 s on one H100.", "r²SCAN relaxation of carriers that the clean core traps, in the dipole's cell, with a search for lower electronic states, in our DFT code, 2 runs (576 atoms): 40 to 42 s each on one H100.", "HSE06 single point of carriers that the clean core traps, in the dipole's cell, with a search for lower electronic states, in our DFT code (576 atoms): 70 s on one H100.", "dielectric-dependent r²SCAN hybrid single point of the defect in the dipole's cell, with a search for lower electronic states, in our DFT code (576 atoms): 92 s on one H100.", "dielectric-dependent r²SCAN hybrid single point of the host alone in the dipole's cell, with a search for lower electronic states, in our DFT code (576 atoms): 89 s on one H100.", "r²SCAN relaxation of the host alone in the perfect supercell, with a search for lower electronic states, in our DFT code (576 atoms): 31 s on one H100.", "r²SCAN relaxation of the defect in the perfect supercell, with a search for lower electronic states, in our DFT code, 9 runs (576 atoms): 35 to 130 s each on one H100.", "HSE06 single point of the defect in the perfect supercell, with a search for lower electronic states, in our DFT code, 2 runs (576 atoms): 63 to 67 s each on one H100.", "HSE06 single point of the host alone in the perfect supercell, with a search for lower electronic states, in our DFT code (576 atoms): 67 s on one H100.", "dielectric-dependent r²SCAN hybrid single point of the defect in the perfect supercell, with a search for lower electronic states, in our DFT code (576 atoms): 93 s on one H100.", "dielectric-dependent r²SCAN hybrid single point of the host alone in the perfect supercell, with a search for lower electronic states, in our DFT code (576 atoms): 93 s on one H100."]}